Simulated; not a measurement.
{"material": "amorphous SiO₂/largely crystalline HfO₂ with an oxide layer of 75% Ti and 25% Sn", "family": "dipole layers between amorphous silica and largely crystalline hafnia", "design": {"dopant": "Sn", "codopant": "Ti", "share": 75}, "added_cations_1e14_per_cm2": {"Sn": 1.81, "Ti": 5.44}, "method": "Learned potentials made this structure. NEP89 quenched the two films, and PET-MAD relaxed them, and then, with every mass set to 25 u, melted the middle of the stack at 5000 K, held it at 3200 K for 4.5 ps, cooled it to 1400 K in 9 ps and then to 100 K, and relaxed it. r²SCAN at 500 eV (PAW, Γ point, dipole correction) then relaxed it for up to 12 steps, towards 0.12 eV/Å. Atoms tagged 0 stayed where the potentials put them, and those tagged 2 moved as one body. The undoped stacks' and crystalline oxides' values were calculated beforehand in the DFT code, with the same PAW files. A threshold shift is the vacuum step of a blank, which is the same stack with a layer of HfO₂, less this stack's.", "check_against_measurements": "This method missed its check: for six elements, differences between mean shifts were 0.32 V off, where 0.25 was allowed and predicting no change gives 0.44. That supports a large change's direction, and not its size. The other quantities are unchecked. No measured shift was compared for Sn. Measured with Ti alone, in other stacks: about +0.25 V for 1 nm of its oxide (Maeng et al., Applied Physics Letters 96, 082905, 2010).", "limits": "There is no silicon channel, gate metal or fixed charge, and the layer was put at the interface by hand. The potentials have no explicit long-range electrostatics. PET-MAD's energies favour large dipoles more than r²SCAN's do, so it probably exaggerates differences between layers. The slab's free faces can set its gap. The melt's height is fixed by an assumed volume for each oxide, which the added thickness mostly repeats.", "note": "This is one small glass. Its step scatters from glass to glass by 0.6 to 1.2 V, depending on the layer, so only the mean of many is a prediction. A state's shares are as the DFT code divides it among the atoms, and another division would give other shares.", "zero_of_the_shifts": "The blank only adds HfO₂ to HfO₂, which should shift nothing, yet its vacuum step lies 0.26 ± 0.05 V from that of the stack with no layer, for an unknown cause. So the zero of these shifts is unsure by about that much, and those from the blank were mostly more negative than the measured ones. This layer's mean shift is negative from the blank and positive from the stack with no layer, so the calculation doesn't show which way it moves a threshold.", "threshold_shift_of_all_cells_V": {"mean": -0.15, "standard_error": 0.065, "cells": 123, "mean_from_the_stack_with_no_layer": 0.126}, "r2SCAN": {"vacuum_step_hafnia_less_silica_eV": -1.139, "slab_gap_eV": 3.28, "highest_filled_state_shares": {"Si": 0.0, "O": 0.95, "Hf": 0.04, "Ti": 0.0, "Sn": 0.0}, "lowest_empty_state_shares": {"Si": 0.06, "O": 0.52, "Hf": 0.0, "Ti": 0.02, "Sn": 0.4}, "threshold_shift_V": -1.003, "largest_force_left_eV_per_angstrom": 0.084, "dopants": {"Sn": {"effective_coordination_number": 4.51, "oxygen_bond_angstrom": 2.007, "share_of_its_oxygens_on_Si": 0.6, "share_of_its_oxygens_on_Hf": 0.4}, "Ti": {"effective_coordination_number": 4.38, "oxygen_bond_angstrom": 1.876, "share_of_its_oxygens_on_Si": 0.24, "share_of_its_oxygens_on_Hf": 0.62}}, "Si_O_Si_bridges": 43, "oxygens_on_one_Si": 10, "O_O_bonds": 0}, "structure_from_the_learned_potentials": {"cell_angstrom": [10.5, 10.5, 29.0], "elements": "Si Si O O O Si O Si Si O O Si O O Si O O O O O O Si O O Si Si Si Si O O O Si O O O O Si O Si O O O O O Si O O O Si O O Si O Si O O Si O O O Si O Si O O O O O Si O Si O Hf O Hf O O O O O O O O O Hf Hf Hf Hf O O O O O O O Hf Hf Hf O O O O O Hf Hf O O O O Hf O Hf O O O Hf O Hf Hf O Hf O O Hf O O O O Hf Hf Hf O Hf O O O O O Hf O Hf O O O Ti O O Ti O O O Ti O Ti O O O O O O O Sn O Sn Ti O O Ti", "tags": "110100111011100001001011010000100110001000000011011111000101111100111011111111111121212121222112112221222221222212122122121212212121112121111222111111111111111111111111", "positions_angstrom": [[8.14, 5.711, 13.932], [5.679, 7.496, 9.505], [6.332, 1.3, 5.182], [5.314, 0.17, 15.902], [5.314, 8.679, 8.39], [4.929, 1.329, 6.036], [4.31, 2.524, 14.138], [8.599, 4.312, 10.479], [0.508, 6.403, 13.131], [9.841, 3.925, 6.91], [6.664, 6.323, 13.587], [8.954, 2.886, 13.203], [0.979, 2.898, 11.278], [1.359, 10.039, 5.429], [8.41, 9.022, 7.377], [3.289, 8.158, 5.61], [5.456, 6.79, 6.406], [7.49, 5.252, 11.095], [3.045, 9.826, 7.622], [9.927, 9.384, 6.948], [4.427, 6.425, 9.979], [8.284, 3.799, 7.371], [1.941, 0.986, 9.773], [9.8, 0.904, 9.888], [10.483, 0.13, 6.074], [0.764, 9.324, 12.313], [7.74, 1.018, 5.957], [6.879, 6.454, 7.1], [4.402, 2.863, 6.116], [0.426, 1.409, 6.944], [1.139, 7.759, 12.538], [3.821, 6.833, 6.389], [3.861, 0.31, 5.346], [1.25, 5.185, 12.398], [6.085, 1.866, 12.238], [8.003, 7.577, 6.772], [0.567, 2.962, 7.336], [3.082, 6.84, 7.867], [0.62, 1.836, 10.071], [7.867, 2.301, 6.943], [8.279, 9.181, 8.969], [9.19, 0.723, 5.203], [6.716, 6.516, 8.72], [3.444, 5.372, 5.762], [4.472, 10.071, 8.395], [1.948, 3.514, 6.761], [6.486, 9.927, 13.357], [4.22, 10.374, 9.974], [2.856, 9.693, 5.992], [10.054, 5.044, 10.383], [8.035, 4.093, 13.824], [3.298, 5.71, 9.033], [6.103, 7.729, 11.049], [7.14, 0.67, 12.539], [8.104, 3.951, 8.963], [0.556, 2.949, 8.954], [3.469, 4.04, 6.712], [0.396, 9.951, 13.754], [7.447, 10.14, 6.739], [7.531, 2.745, 18.241], [4.692, 2.641, 12.551], [4.747, 4.215, 12.079], [0.984, 4.514, 10.946], [8.858, 3.098, 11.559], [3.98, 4.497, 8.217], [5.157, 0.792, 7.57], [2.105, 5.156, 9.935], [7.673, 0.039, 11.135], [3.025, 0.525, 10.874], [7.414, 4.981, 6.675], [8.944, 10.055, 10.274], [10.026, 9.276, 11.225], [7.554, 6.577, 19.724], [3.76, 10.358, 14.03], [5.735, 9.621, 17.667], [0.038, 7.298, 17.868], [2.038, 9.22, 16.126], [0.594, 10.101, 18.129], [9.296, 7.941, 20.076], [3.835, 0.118, 17.875], [9.909, 1.276, 16.014], [9.354, 2.596, 20.146], [2.331, 9.582, 23.809], [2.545, 6.734, 16.705], [2.329, 2.897, 22.283], [2.458, 9.226, 18.281], [5.829, 8.146, 22.289], [7.527, 1.223, 19.608], [4.08, 6.743, 21.803], [5.765, 2.635, 20.143], [9.331, 9.578, 23.814], [7.579, 9.265, 21.996], [2.329, 1.521, 23.756], [9.267, 0.107, 19.756], [0.575, 2.478, 18.145], [4.082, 0.232, 23.381], [0.718, 5.722, 16.651], [9.318, 3.87, 18.534], [2.33, 6.772, 23.759], [0.58, 9.265, 21.993], [0.582, 6.744, 21.802], [7.605, 10.436, 17.896], [0.579, 4.015, 21.991], [5.83, 2.898, 22.283], [7.581, 0.231, 23.382], [2.327, 4.33, 23.81], [7.578, 6.745, 21.803], [5.845, 5.403, 19.778], [4.078, 1.494, 21.799], [7.58, 5.481, 23.382], [0.582, 1.493, 21.798], [9.33, 2.897, 22.283], [9.254, 5.348, 20.017], [5.831, 4.326, 23.812], [7.737, 5.252, 18.065], [4.079, 5.481, 23.384], [7.581, 1.493, 21.799], [9.203, 9.17, 18.173], [0.58, 5.481, 23.381], [9.33, 6.768, 23.756], [0.559, 1.141, 19.643], [4.08, 4.016, 21.995], [3.39, 5.083, 18.974], [9.33, 8.147, 22.287], [2.254, 7.699, 19.928], [4.083, 9.268, 21.992], [9.33, 1.517, 23.752], [0.822, 4.966, 18.649], [2.331, 8.148, 22.286], [4.064, 1.328, 19.619], [0.581, 0.232, 23.379], [1.929, 1.419, 15.587], [4.24, 6.763, 19.689], [9.407, 6.267, 13.065], [5.829, 9.575, 23.817], [5.754, 0.145, 19.557], [9.33, 4.328, 23.81], [4.312, 8.15, 18.227], [5.836, 3.97, 18.376], [6.086, 8.325, 15.986], [0.366, 6.597, 19.738], [5.831, 1.516, 23.751], [7.58, 4.016, 21.993], [5.827, 6.767, 23.758], [5.26, 9.296, 14.53], [3.58, 1.792, 11.702], [1.945, 4.039, 16.526], [3.733, 1.154, 15.208], [10.368, 2.995, 14.01], [2.338, 2.651, 20.059], [4.068, 7.788, 14.363], [0.348, 10.246, 15.6], [0.994, 6.49, 14.705], [0.462, 2.688, 15.771], [2.151, 9.974, 11.753], [2.363, 0.054, 19.882], [5.464, 5.201, 16.822], [7.45, 7.838, 18.075], [9.887, 4.177, 16.53], [4.117, 2.74, 18.055], [8.33, 1.392, 13.39], [6.857, 6.542, 16.556], [5.915, 7.848, 20.26], [5.833, 5.865, 11.852], [2.416, 3.697, 18.343], [9.6, 9.149, 16.178], [8.432, 6.254, 15.434], [2.516, 7.675, 15.237]]}, "structure_after_r2SCAN": {"cell_angstrom": [10.5, 10.5, 29.0], "elements": "Si Si O O O Si O Si Si O O Si O O Si O O O O O O Si O O Si Si Si Si O O O Si O O O O Si O Si O O O O O Si O O O Si O O Si O Si O O Si O O O Si O Si O O O O O Si O Si O Hf O Hf O O O O O O O O O Hf Hf Hf Hf O O O O O O O Hf Hf Hf O O O O O Hf Hf O O O O Hf O Hf O O O Hf O Hf Hf O Hf O O Hf O O O O Hf Hf Hf O Hf O O O O O Hf O Hf O O O Ti O O Ti O O O Ti O Ti O O O O O O O Sn O Sn Ti O O Ti", "tags": "110100111011100001001011010000100110001000000011011111000101111100111011111111111121212121222112112221222221222212122122121212212121112121111222111111111111111111111111", "positions_angstrom": [[8.132, 5.668, 13.844], [5.678, 7.492, 9.506], [6.332, 1.3, 5.182], [5.231, 0.119, 15.776], [5.314, 8.679, 8.39], [4.929, 1.329, 6.036], [4.247, 2.5, 14.119], [8.557, 4.307, 10.478], [0.44, 6.382, 12.982], [9.841, 3.925, 6.91], [6.624, 6.266, 13.592], [8.901, 2.837, 13.138], [0.954, 2.86, 11.257], [1.359, 10.039, 5.429], [8.41, 9.022, 7.377], [3.289, 8.158, 5.61], [5.456, 6.79, 6.406], [7.41, 5.198, 11.109], [3.045, 9.826, 7.622], [9.927, 9.384, 6.948], [4.415, 6.419, 9.972], [8.284, 3.799, 7.371], [1.936, 0.976, 9.721], [9.789, 0.897, 9.836], [10.483, 0.13, 6.074], [0.73, 9.284, 12.224], [7.74, 1.018, 5.957], [6.879, 6.454, 7.1], [4.402, 2.863, 6.116], [0.426, 1.409, 6.944], [1.087, 7.704, 12.344], [3.821, 6.833, 6.389], [3.861, 0.31, 5.346], [1.225, 5.14, 12.347], [6.022, 1.896, 12.188], [8.003, 7.577, 6.772], [0.567, 2.962, 7.336], [3.082, 6.84, 7.867], [0.61, 1.809, 10.042], [7.867, 2.301, 6.943], [8.279, 9.181, 8.969], [9.19, 0.723, 5.203], [6.716, 6.516, 8.72], [3.444, 5.372, 5.762], [4.472, 10.071, 8.395], [1.948, 3.514, 6.761], [6.375, 9.925, 13.22], [4.215, 10.372, 9.97], [2.856, 9.693, 5.992], [10.018, 5.032, 10.375], [8.011, 4.055, 13.773], [3.284, 5.706, 9.028], [6.098, 7.71, 11.05], [7.06, 0.682, 12.458], [8.104, 3.951, 8.963], [0.556, 2.949, 8.954], [3.469, 4.04, 6.712], [0.368, 9.864, 13.676], [7.447, 10.14, 6.739], [7.36, 2.671, 18.022], [4.624, 2.642, 12.533], [4.67, 4.22, 12.077], [0.954, 4.468, 10.895], [8.822, 3.062, 11.507], [3.98, 4.497, 8.217], [5.157, 0.792, 7.57], [2.072, 5.142, 9.896], [7.619, 0.092, 11.051], [2.999, 0.516, 10.844], [7.414, 4.981, 6.675], [8.908, 10.076, 10.243], [9.966, 9.28, 11.185], [7.392, 6.483, 19.493], [3.641, 10.367, 13.943], [5.59, 9.512, 17.502], [-0.065, 7.25, 17.665], [1.94, 9.089, 15.977], [0.447, 10.057, 17.872], [9.13, 7.852, 19.85], [3.675, 0.02, 17.673], [9.782, 1.191, 15.855], [9.191, 2.504, 19.907], [2.159, 9.482, 23.575], [2.453, 6.58, 16.495], [2.157, 2.798, 22.049], [2.301, 9.129, 18.097], [5.656, 8.046, 22.055], [7.373, 1.146, 19.382], [3.907, 6.643, 21.569], [5.582, 2.558, 19.902], [9.158, 9.478, 23.58], [7.406, 9.165, 21.762], [2.156, 1.422, 23.522], [9.126, 0.023, 19.544], [0.433, 2.416, 17.922], [3.909, 0.132, 23.147], [0.567, 5.67, 16.451], [9.143, 3.798, 18.307], [2.157, 6.672, 23.525], [0.407, 9.165, 21.759], [0.41, 6.644, 21.568], [7.453, 10.346, 17.71], [0.407, 3.915, 21.757], [5.657, 2.798, 22.05], [7.408, 0.131, 23.148], [2.155, 4.23, 23.576], [7.406, 6.645, 21.569], [5.694, 5.311, 19.542], [3.906, 1.394, 21.566], [7.408, 5.382, 23.148], [0.41, 1.393, 21.564], [9.157, 2.797, 22.049], [9.096, 5.26, 19.785], [5.658, 4.226, 23.578], [7.577, 5.171, 17.832], [3.907, 5.382, 23.15], [7.408, 1.393, 21.565], [9.05, 9.091, 17.978], [0.408, 5.381, 23.147], [9.158, 6.668, 23.522], [0.404, 1.068, 19.414], [3.908, 3.916, 21.761], [3.301, 4.964, 18.72], [9.157, 8.047, 22.053], [2.096, 7.596, 19.716], [3.91, 9.168, 21.758], [9.157, 1.417, 23.518], [0.705, 4.899, 18.451], [2.158, 8.048, 22.052], [3.903, 1.242, 19.392], [0.408, 0.132, 23.145], [1.83, 1.329, 15.533], [4.086, 6.662, 19.465], [9.341, 6.234, 12.912], [5.657, 9.476, 23.584], [5.595, 0.066, 19.362], [9.158, 4.228, 23.576], [4.134, 8.055, 18.015], [5.651, 3.897, 18.123], [5.939, 8.256, 15.804], [0.208, 6.51, 19.521], [5.658, 1.416, 23.517], [7.408, 3.916, 21.759], [5.654, 6.667, 23.524], [5.137, 9.285, 14.368], [3.524, 1.788, 11.676], [1.802, 3.97, 16.315], [3.644, 1.121, 15.169], [10.337, 2.925, 13.887], [2.182, 2.564, 19.824], [3.982, 7.762, 14.118], [0.228, 10.157, 15.52], [0.872, 6.498, 14.556], [0.374, 2.594, 15.652], [2.109, 9.951, 11.683], [2.191, -0.036, 19.681], [5.337, 5.148, 16.563], [7.308, 7.753, 17.853], [9.757, 4.11, 16.341], [3.96, 2.624, 17.782], [8.253, 1.358, 13.335], [6.744, 6.476, 16.305], [5.754, 7.76, 20.011], [5.76, 5.858, 11.855], [2.268, 3.61, 18.107], [9.436, 9.066, 15.989], [8.446, 6.235, 15.336], [2.457, 7.581, 15.069]]}, "run_times": ["melt and quench of 2 cells with the learned potential PET-MAD, 64 runs (168 atoms): 2,200 to 5,316 s each on 4 vCPUs (AMD EPYC, Intel Xeon).", "r²SCAN relaxation, 128 runs (168 atoms): 105 to 1,274 s each on 16 vCPUs (AMD EPYC, Intel Xeon).", "HSE06 single point, 4 runs (168 atoms): 670 to 1,073 s each on 16 vCPUs (AMD EPYC, Intel Xeon)."]}